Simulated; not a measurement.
{"formula": "Hf2CN", "space_group": "R-3m", "property": "relaxed structure and formation energy", "method": {"name": "r²SCAN", "program": "dft", "known_error": "On compounds other than oxides and halides in our tests, it missed measured formation enthalpies by 0.06 eV per atom and volumes by 1.6% on average. Its competing phases and elements may have used any of our builds. Put on one zero, their energies agreed within 0.13 meV per atom in nine of ten, but about one magnetic run in fifty ended in another state."}, "notes": ["A learned potential took the relaxation's first steps, and DFT finished it. No distortion of lower symmetry was looked for, except any that an order of spins or orbitals brings, so the crystal may be unstable against one.", "The values with spin–orbit coupling rest on a further run, with no atom moved. All the others leave it out.", "The hull is built from a list of measured and predicted phases of these elements, in the same method. Most of those were relaxed by a learned potential and then loosely by DFT, which in a few left the potential's cell as it was.", "In our tests the cohesive energies of 22 transition metals missed by 0.4 eV per atom on average, and a compound carries its elements' errors in proportion.", "The states at the Fermi level are averaged over about 0.1 eV.", "The formation energy is relative to hcp Hf, graphite and N₂ molecules.", "The relaxed crystal is itself among the listed phases, one from the Materials Project."], "caution": "Some of these results are doubtful; see the notes after them.", "structure": {"cell": {"a": 3.242, "c": 15.892}, "sites": [["Hf", "6c", 0, 0, 0.2514], ["C", "3a", 0, 0, 0], ["N", "3b", 0, 0, 0.5]], "relaxed_in": "r²SCAN", "before_relaxation": {"source": "a calculated one from the Materials Project", "space_group": "R-3m", "cell": {"a": 3.235, "c": 15.848}, "sites": [["Hf", "6c", 0, 0, 0.2514], ["C", "3a", 0, 0, 0], ["N", "3b", 0, 0, 0.5]]}}, "values": {"formation_energy_eV_per_atom": -1.559, "energy_above_hull_meV_per_atom": 9, "cohesive_energy_eV_per_atom": 7.84, "band_gap_eV": 0.0, "states_at_fermi_level_per_eV_per_atom": 0.22, "unenhanced_sommerfeld_coefficient_mJ_per_K2_per_mol_of_atoms": 0.52, "density_g_per_cm3": 13.19, "volume_Å3_per_atom": 12.06, "magnetic_order": "none", "formation_energy_with_spin_orbit_eV_per_atom": -1.555, "band_gap_with_spin_orbit_eV": 0.0, "states_at_fermi_level_with_spin_orbit_per_eV_per_atom": 0.22, "dimensions_of_bonding": 3, "is_polar": false, "nearest_neighbours_Å": {"Hf–C": 2.28, "Hf–N": 2.31}, "neighbours": {"Hf": "3 C at 2.28 Å, 3 N at 2.31 Å and 12 Hf (3 at 3.21, 6 at 3.24 and 3 at 3.28 Å) [HfC₃N₃ octahedron]", "C": "6 Hf at 2.28 Å", "N": "6 Hf at 2.31 Å"}, "lowest_mixture_of_other_formulas": [{"formula": "Hf3CN2", "space_group": "Immm", "share_of_atoms": 0.5, "formation_energy_eV_per_atom": -1.683, "structure_is_from": "Alexandria"}, {"formula": "Hf3C2N", "space_group": "Immm", "share_of_atoms": 0.5, "formation_energy_eV_per_atom": -1.428, "structure_is_from": "Alexandria"}], "energy_above_that_mixture_meV_per_atom": -4}, "notes_on_the_results": {"notes": ["Through its 3 C and 3 N, Hf shares edges with 12 Hf, and corners with 6 Hf (Hf–C/N–Hf 180°).", "The crystal lies 9 meV per atom above another structure of this formula, one from our own calculations in space group I4_1/amd. That structure has a formation energy of −1.568 eV per atom and 12.0 Å³ per atom, and is listed with 8 atoms in its primitive cell. On its own mesh of k-points, that structure's gap is zero in r²SCAN.", "No lower state came from starting with parallel spins."]}, "run_times": {"relaxation_and_ground_state": ["r²SCAN single point, 4 runs (4 atoms): from 5 s (864 k-points, light settings) to 9 s (196 k-points, spin-polarised) on 4 vCPUs (Intel Xeon), summing to 28 s.", "r²SCAN relaxation (4 atoms, 864 k-points, 5 steps): 8 s on 4 vCPUs (Intel Xeon).", "r²SCAN relaxation (4 atoms, 4,000 k-points, 6 steps): 6 s on 16 vCPUs (AMD EPYC).", "r²SCAN single point with band energies (4 atoms, 864 k-points, bands at 396 k-points): 9 s on 4 vCPUs (AMD EPYC).", "r²SCAN single point with density of states (4 atoms, 2,916 k-points): 11 s on 4 vCPUs (AMD EPYC).", "r²SCAN+SOC single point with density of states (4 atoms, 2,916 k-points): 10 s on 16 vCPUs (AMD EPYC).", "Together these used 8.0 vCPU-minutes."]}}